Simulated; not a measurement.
{"formula": "Li2CoGeS4", "space_group": "Pc", "property": "refractive index and optical absorption", "method": {"name": "r²SCAN by independent particles, moved to HSE06's gap, without excitons, local fields, phonons or spin–orbit coupling", "program": "dft", "known_error": "We have no test on magnets, and in our tests on 54 other crystals with direct gaps over 1.2 eV, it missed the refractive index measured below the gap by 3% on average."}, "notes": ["In a magnet one shift for all transitions is crude, and those within an ion's own shell, which colour many such crystals, are missing.", "HSE06 can open a false gap in a magnetic chalcogenide, pnictide or intermetallic compound of V, Cr, Fe, Co or Ni that is really a metal, or make a real gap far too wide: in one of our tests three times the measured one.", "The onsets share the error of HSE06's gap. In our tests on 44 magnetic insulators of 3d metals, HSE06 missed the measured gap, mostly an edge of absorption, by 0.7 eV on average, and was usually too wide.", "The remaining notes are on the crystal's structure and ground state.", "r²SCAN can choose the wrong magnetic order, or give one to a crystal that really has none."], "caution": "The crystal's structure or ground state is in some doubt; see the notes after the results.", "values": {"refractive_index_at_long_wavelengths": 2.15, "electronic_permittivity": 4.64, "refractive_index_at_589_nm": 2.24, "refractive_index_at_589_nm_by_polarisation": {"perpendicular to the ab plane": 2.22, "along a": 2.24, "along b": 2.26}, "birefringence_at_long_wavelengths": 0.028, "birefringence_at_589_nm": 0.037, "abbe_number": 17, "onset_of_direct_absorption_at_1_per_μm_eV": 3.2, "onset_above_band_gap_eV": 0.13, "onset_of_direct_absorption_at_10_per_μm_eV": 3.52, "direct_absorption_at_589_nm_per_μm": 0, "efficiency_of_an_ideal_solar_cell_0.5_μm_thick_by_direct_absorption_percent": 2.5}, "structure": {"cell": {"a": 6.215, "b": 6.517, "c": 9.993, "beta": 128.37}, "sites": [["Li", "2a", 0, 0.1587, 0], ["Li", "2a", 0.2518, 0.331, 0.7559], ["Co", "2a", 0.7422, 0.3227, 0.2477], ["Ge", "2a", 0.494, 0.1767, 0.5021], ["S", "2a", 0.1271, 0.1913, 0.4937], ["S", "2a", 0.3919, 0.3198, 0.2673], ["S", "2a", 0.6178, 0.1478, 0.0121], ["S", "2a", 0.8394, 0.3428, 0.7341]], "relaxed_in": "r²SCAN", "starting_structure": "a calculated one from the Materials Cloud three-dimensional crystals database, as copied in the data set Massive Atomic Diversity"}, "ground_state": {"method": "r²SCAN", "program": "dft", "energy_above_hull_meV_per_atom": 0, "magnetic_order": "antiferromagnetic"}, "notes_on_the_results": {"notes": ["Every transition is moved up by 1.57 eV, which makes the least direct gap 3.18 eV, as in HSE06. The band gap in HSE06 is 3.07 eV, and without phonons nothing is absorbed between the two.", "The transition across r²SCAN's least direct gap is weak: its Kane energy 2|p|²/m is 0.03 eV, as a mean over polarisations. The first transition at that point whose mean Kane energy is 1 eV or more lies 3.04 eV higher.", "Some polarisation reaches 1 per μm at 3.18 eV, and at 3.34 eV all of them do, a spread of 0.16 eV. The first polarisation lies along b and the last nearly perpendicular to the bc plane, 90° apart.", "Up to 10 eV, the mean ε₂, smoothed, has peaks of 1.9 at 3.7 eV, 3.9 at 5.3 eV, 6.3 at 8.1 eV and 7.2 at 9.1 eV.", "Sunlight (AM1.5G) offers 1.5 mA/cm² above the band gap of 3.07 eV, of which a film 500 nm thick on a mirror, with no reflection at its front, absorbs 1.0 by direct transitions. With only the radiative loss of a perfect absorber with that gap, a film's efficiency would be 2.5%.", "The remaining notes are on the crystal's structure and ground state.", "Without a U, the gap in r²SCAN of a compound with moments on an open d shell can be several times too narrow."]}, "run_times": {"this_property": ["HSE06 single point with band energies (32 atoms, 12 k-points, bands at 8 k-points, spin-polarised): 4.3 min on 16 vCPUs (AMD EPYC).", "r²SCAN single point with independent-particle optics, 2 runs (32 atoms, 60 k-points, spin-polarised): 2.4 min (1 k-point for the optics, 71 empty bands) and 36 min (142 empty bands) on 16 vCPUs (AMD EPYC).", "Together these used 11 vCPU-hours."]}}